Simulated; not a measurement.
{"formula": "Cs2PuI2Cl4", "space_group": "I4/mmm", "property": "refractive index and optical absorption", "method": {"name": "r²SCAN+rVV10 by independent particles, moved to HSE06's gap, without excitons, local fields, phonons or spin–orbit coupling", "program": "dft", "known_error": "We have no test on magnets, and in our tests on 54 other crystals with direct gaps over 1.2 eV, it missed the refractive index measured below the gap by 3% on average."}, "notes": ["Spin–orbit coupling, which is left out, splits a partly filled f shell, and may change the gap and this spectrum markedly.", "The onsets share the error of HSE06's gap. We have no test on such magnets, and in our tests on four magnetic dioxides of actinides HSE06 missed the measured gap by 0.3 eV on average.", "The remaining notes are on the crystal's structure and ground state.", "A partly filled 5f shell has several states in r²SCAN, and a calculation can end in one that is up to 0.1 eV per atom above the lowest, with another gap and another ranking of the magnetic orders.", "r²SCAN puts the filled 5f levels of plutonium too high and the empty ones too low, so the real gap may be much wider than r²SCAN's, as it was by 1.5 to 2 eV in our tests of three dioxides.", "With spin–orbit coupling a gap in r²SCAN+rVV10 is usually too narrow, so it needn't be nearer the real one than the gap without.", "r²SCAN+rVV10 can choose the wrong magnetic order, or give one to a crystal that really has none."], "caution": "Some of these results are doubtful; see the notes after them.", "values": {"refractive_index_at_long_wavelengths": 1.87, "electronic_permittivity": 3.51, "refractive_index_at_589_nm": 1.96, "refractive_index_at_589_nm_by_polarisation": {"across c": 1.9, "along c": 2.08}, "birefringence_at_long_wavelengths": 0.12, "birefringence_at_589_nm": 0.174, "abbe_number": null, "onset_of_direct_absorption_at_1_per_μm_eV": 2.73, "onset_above_band_gap_eV": 0.76, "onset_of_direct_absorption_at_10_per_μm_eV": 3.17, "direct_absorption_at_589_nm_per_μm": 0, "efficiency_of_an_ideal_solar_cell_0.5_μm_thick_by_direct_absorption_percent": 6.3}, "structure": {"cell": {"a": 7.913, "c": 10.557}, "sites": [["Cs", "4d", 0, 0.5, 0.25], ["Pu", "2a", 0, 0, 0], ["I", "4e", 0, 0, 0.2817], ["Cl", "8h", 0.2312, 0.2312, 0]], "relaxed_in": "r²SCAN+rVV10", "starting_structure": "a calculated one from the Alexandria database"}, "ground_state": {"method": "r²SCAN+rVV10", "program": "dft", "energy_above_hull_meV_per_atom": 45, "magnetic_order": "antiferromagnetic"}, "notes_on_the_results": {"notes": ["Every transition is moved up by 1.34 eV, which makes the least direct gap 2.09 eV, as in HSE06. The band gap in HSE06 is 1.97 eV, and without phonons nothing is absorbed between the two.", "The transition across r²SCAN+rVV10's least direct gap is forbidden or nearly so: its Kane energy 2|p|²/m is under 0.01 eV. The first transition at that point whose mean Kane energy is 1 eV or more lies 1.87 eV higher.", "Direct absorption that is under 1 per μm, but can still matter in a thick piece, begins at the least direct gap of 2.09 eV.", "Some polarisation reaches 1 per μm at 2.71 eV, and at 2.86 eV all of them do, a spread of 0.15 eV. By axis, it is first reached at 2.71 eV across c and 2.86 eV along c.", "Up to 9 eV, the mean ε₂, smoothed by 0.1 eV, has 6 peaks, of which the lowest in energy and the most prominent are 2.0 at 3.3 eV, 2.8 at 4.0 eV, 4.1 at 6.0 eV and 2.4 at 7.6 eV.", "The mean index rises by 0.1166 from 656 to 486 nm, for an Abbe number of 8.3, which doesn't count, since the crystal absorbs at or near those wavelengths.", "Sunlight (AM1.5G) offers 15.4 mA/cm² above the band gap of 1.97 eV, of which a film 500 nm thick on a mirror, with no reflection at its front, absorbs 4.2 by direct transitions. With only the radiative loss of a perfect absorber with that gap, a film's efficiency would be 6.3%. That is as uncertain as the absorption near the edge.", "The shift exceeds the gap that it corrects, so the strength of the absorption near the edge is uncertain. Where that absorption is strong, the index is uncertain too, even at long wavelengths. In a magnet one shift for all transitions is crude, and those within an ion's own shell, which colour many such crystals, are missing. With Pu, spin–orbit coupling could lower the edge by anything from almost nothing to about 1.2 eV, and no value from this spectrum is corrected for that. If p, d or f levels of Pu and I form a band edge, spin–orbit coupling mixes them, which can brighten a weak or forbidden transition, though not one that parity forbids, and can shrink the spread between polarisations. r²SCAN+rVV10 misplaces the f levels of Pu, so the transitions from or to them are unreliable.", "The remaining notes are on the crystal's structure and ground state.", "The ground state's moments on plutonium are the spins alone, without the orbital moments that spin–orbit coupling brings. The real moments on plutonium, and their order, may be quite different, or they may vanish."]}, "run_times": {"this_property": ["HSE06 single point with band energies, 2 runs (18 atoms, 18 k-points, bands at 4 k-points, spin-polarised): 2.9 to 6.0 min each on 32 vCPUs.", "PBEsol+U single point, 2 runs (18 atoms, 4 k-points, spin-polarised): 37 s to 2.3 min each on 4 vCPUs (Intel Xeon).", "PBEsol+U search for the lowest filling of the orbitals (18 atoms, 4 k-points, spin-polarised, light settings): 5.0 min on 4 vCPUs (Intel Xeon).", "r²SCAN+rVV10 single point with independent-particle optics, 2 runs (18 atoms, 64 k-points, spin-polarised): 29 s (1 k-point for the optics, 55 empty bands) and 16 min (136 empty bands, k·p interpolation between the k-points) on 16 vCPUs (Intel Xeon).", "Together these used 9.7 vCPU-hours."]}}